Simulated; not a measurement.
{"formula": "In2MoO6", "space_group": "P4_2/mnm", "property": "point defect", "of": {"defect": "Nb on Mo's site"}, "method": {"name": "HSE06 supercell at one k-point, with the atoms held where r²SCAN left them after a search in PBEsol, and corrected for its size", "program": "VASP 6.6.1, with our DFT code for the band gap and the permittivities, and pydefect 0.10.1 for the correction", "known_error": "Only two deep acceptors' levels were checked, which were 0.06 and 0.13 eV deeper than measured; it binds localised holes less deeply than our study in r²SCAN, by up to 2 eV in the widest gaps."}, "notes": ["Charges from +1 to −1 were calculated, in a supercell of 72 atoms whose images lie 9.6 Å apart. There, at one mean-value k-point, away from Γ, VASP relaxed nine defect structures with PBEsol, and then, with r²SCAN, the best at each charge that the defect held. A relaxation stops, often at its first step in the second functional, once it is predicted to gain under 4 meV more in the first or 8 meV in the second, and that gain is counted. One that runs out of steps may have up to 50 meV left. The size correction (after Kumagai and Oba) uses a static permittivity of 38 to 40 by axis.", "Where Nb has a partly filled d or f shell, its levels are less sure, since its structures and spins come from semilocal functionals, and a hybrid too can misplace such a shell.", "This Nb has no valence electron left to give once the defect's charge is −1, so at +1 the further holes are on the host's atoms. Only the nearest neighbours are listed, so longer bonds may be left out.", "The remaining notes are on the crystal's structure and ground state.", "The gap in r²SCAN is typically 20 to 30% too narrow, by our tests."], "caution": "Some of these results are doubtful; see the notes after them.", "structure": {"cell": {"a": 4.815, "c": 9.549}, "sites": [["In", "4e", 0, 0, 0.3354], ["Mo", "2a", 0, 0, 0], ["O", "4f", 0.2827, 0.2827, 0], ["O", "8j", 0.3118, 0.3118, 0.3505]], "relaxed_in": "r²SCAN", "starting_structure": "a calculated one from the Alexandria database"}, "values": {"host_band_gap_eV": 2.32, "stable_charges": [1, 0, -1], "transition_levels": [{"charges": "+1/0", "above_valence_band_eV": 0.72, "below_conduction_band_eV": 1.6}, {"charges": "0/-1", "above_valence_band_eV": 0.73, "below_conduction_band_eV": 1.58}]}, "ground_state": {"method": "r²SCAN", "program": "our DFT code", "energy_above_hull_meV_per_atom": 79, "magnetic_order": "none"}, "notes_on_the_results": {"notes": ["VASP then ran HSE06 on three of the defect's structures and on the perfect cell, with the atoms held. Those are the states that were stable in r²SCAN or might become so, with any other spin that lay lowest in PBEsol but that neither of the two could hold, and the hybrid hasn't tested any other charge. The valence-band top is the perfect cell's highest level, moved by r²SCAN's step from its k-point to the true top, and the gap of 2.3 eV is HSE06's by our DFT code.", "As the Fermi level rises through the gap, the defect's charge goes from +1 to 0, then −1. (+1/0) lies 0.72 eV above the valence-band top and 1.60 eV below the conduction-band bottom. (0/−1) lies 0.73 eV above the valence-band top and 1.58 eV below the conduction-band bottom.", "Counting from the valence-band top, the study from r²SCAN's energies, in the same gap, has (+1/0) unsettled at 0.46 eV; (0/−1) at 0.78 eV. That study's energy at a charge of 0 isn't plain r²SCAN's, whose self-interaction tends to spread a carrier. The trapped hole's energy is taken from its orbital, as calculated in the same structure without that carrier.", "At a charge of −1, it has 6 O at 2.01 Å, where Mo had 6 O at 1.92 Å. At a charge of 0, with one unpaired electron and 75% of the atoms' spin on one O, it has 6 O at 1.89 to 2.21 Å, where Mo had 6 O at 1.92 Å. At a charge of +1, it has 6 O at 1.89 to 2.22 Å, where Mo had 6 O at 1.92 Å, and lies 0.4 Å off the site, and one O atom has moved 0.9 Å off its site, and two O have formed a bond of 1.51 Å.", "At a charge of +1, HSE06 leaves a force of 0.9 eV/Å, net of any in the perfect cell, on an atom, so that state might gain up to some tenths of an eV by relaxing. With self-interaction taken out, the study in r²SCAN traps a hole 0.78 eV from the valence-band top, at a charge of 0. Methods can differ by half an eV or more on such a carrier, even on one structure.", "The charge 0 is stable by only 0.01 eV, which is within this method's error, so it may not be stable at all. In the study in r²SCAN, the last hole at a charge of +1 is bound hardly more deeply, if at all, than one that traps itself in the perfect crystal, which gains 0.56 eV with its self-interaction avoided. So it may belong or pass to the host, and that charge may not be stable."]}, "run_times": {"this_property": ["Our DFT code, r²SCAN single point (18 atoms, 75 k-points): 8 s on 4 vCPUs (Intel Xeon 6975P-C).", "Our DFT code, HSE06 single point (18 atoms, 64 k-points): 39 s on 16 vCPUs (AMD EPYC).", "Our DFT code, r²SCAN single point with band energies (18 atoms, 108 k-points, bands at 4 k-points): 12 s on 4 vCPUs (AMD EPYC).", "Our DFT code, r²SCAN DFPT Γ-point phonons, permittivity and Born charges with their ground state (18 atoms, 100 k-points, further k-points of its own for the field's response): 76 s on 16 vCPUs (AMD EPYC).", "pydefect, finite-size charge corrections, 14 runs: 2 s each on 4 vCPUs (Intel Xeon), summing to 28 s.", "Its runs, timed or not, include those on the perfect crystal, and the semilocal search for the defect's structures."]}}